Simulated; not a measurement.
{"formula": "SrLaAuTe2S", "space_group": "Cmcm", "property": "surface energy and band edges", "of": {"face": "(1 0 0)", "termination": "SrLaAuTe2S, with SrLaAuTe2S at 2.19 Å beneath it as cut"}, "method": {"name": "r²SCAN+rVV10 on a slab, with HSE06 for the band edges that are marked so", "program": "dft", "known_error": "In our tests on ten faces, ionisation energies were on average 0.4 eV off in HSE06 and 0.8 in r²SCAN, and up to 1.1 and 1.7 too low (MgO), and seven faces' affinities 0.3 and 0.4 eV off on average, and up to 0.9 and 1.2; the surface energy is untested."}, "notes": ["The band edges are the crystal's own, and leave out the face's states in the gap.", "The cut breaks 5.1 La–Te (3.22 Å), 5.1 Sr–Te (3.46 Å), 2.5 Au–S (2.63 Å) and 2.5 Sr–S (3.05 Å) bonds per nm², besides 5.1 La–Au (3.50 Å) contacts, for the two new faces together.", "The slab is bare and stoichiometric. A learned potential (PET-OMat) chose its cut and starting positions, from which r²SCAN+rVV10 relaxed it, with its middle held. A reconstruction may have been missed.", "The remaining notes are on the crystal's structure and ground state.", "Without spin–orbit coupling, a narrow gap in r²SCAN+rVV10 of a compound of Sb, Te, Hg or Tl can be too wide as well as too narrow.", "With spin–orbit coupling a gap in r²SCAN+rVV10 is usually too narrow, so it needn't be nearer the real one than the gap without."], "structure": {"cell": {"a": 4.384, "b": 14.563, "c": 10.844}, "sites": [["Sr", "4c", 0, 0.2769, 0.25], ["La", "4a", 0, 0, 0], ["Au", "4c", 0, 0.5228, 0.25], ["Te", "8f", 0, 0.346, 0.5662], ["S", "4c", 0, 0.923, 0.25]], "relaxed_in": "r²SCAN+rVV10", "starting_structure": "a calculated one from the Open Quantum Materials Database", "slab": {"atoms": 96, "thickness_A": 17.5, "surface_cell": {"a": 10.84, "b": 14.56, "gamma": 90.0}}}, "values": {"surface_energy_J_per_m2": 0.77, "ionisation_energy_eV": 4.43, "electron_affinity_eV": 3.38, "ionisation_energy_hse06_eV": 4.58, "electron_affinity_hse06_eV": 3.15, "gap_at_face_eV": 0.93, "filled_surface_states_above_valence_top_eV": 0.12, "tensile_surface_stress_averaged_over_directions_N_per_m": 0.3, "outer_atoms_move_out_from_slab_middle_A": {"Sr": -0.24, "S": 0.03, "La": -0.2, "Te": 0.17, "Au": -0.52}}, "ground_state": {"method": "r²SCAN+rVV10", "program": "dft", "energy_above_hull_meV_per_atom": 98, "magnetic_order": "none"}, "notes_on_the_results": {"notes": ["The values leave out spin–orbit coupling, which takes the crystal's gap from 1.04 to 0.93 eV, and can move both band edges."]}, "run_times": {"this_property": ["The learned potential PET-OMat, first guess at the structure, which DFT may not use (12 atoms): 6 s on 4 vCPUs (Intel Xeon).", "The learned potential PET-OMat, screening and relaxations of candidate slabs, 3 runs (at most 128 atoms): from 48 s (1 face) to 7.6 min (13 faces) on 16 vCPUs (AMD EPYC), summing to 10 min.", "r²SCAN+rVV10 relaxation in a fixed cell, 6 runs (cell with vacuum): from 40 s (36 atoms, 4 k-points, 5 steps) to 2.4 min (60 atoms, 12 k-points, 7 steps) on 16 vCPUs (AMD EPYC), summing to 9.2 min.", "r²SCAN+rVV10 single point, 10 runs: from 14 s (12 atoms, 96 k-points) to 2.3 min (72 atoms, 6 k-points, cell with vacuum) on 16 vCPUs, summing to 7.0 min.", "r²SCAN+rVV10 single point, 2 runs (12 atoms): 16 s (48 k-points) and 53 s (112 k-points) on 4 vCPUs (Intel Xeon).", "r²SCAN+rVV10 single point with band energies, 3 runs (cell with vacuum): from 91 s (60 atoms, 14 k-points, bands at 15 k-points) to 3.6 min (96 atoms, 6 k-points, bands at 12 k-points) on 16 vCPUs, summing to 7.5 min.", "r²SCAN+rVV10 single point with band energies, 2 runs (12 atoms, bands at 1 k-point): 11 s (24 k-points) and 15 s (48 k-points) on 4 vCPUs (Intel Xeon).", "HSE06 single point with band energies (12 atoms, 48 k-points, bands at 1 k-point): 24 s on 16 vCPUs (AMD EPYC).", "HSE06 single point, 3 runs (4 k-points, cell with vacuum): from 78 s (36 atoms) to 8.1 min (48 atoms) on 16 vCPUs, summing to 14 min.", "Together these used 13 vCPU-hours.", "These runs were for 3 cuts of its faces together."]}}